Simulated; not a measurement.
{"formula": "Mg3Hf5", "space_group": "Pmm2", "property": "relaxed structure and formation energy", "method": {"name": "r²SCAN", "program": "dft", "known_error": "On alloys and other crystals with few anions or none in our tests, it missed measured formation enthalpies by 0.05 eV per atom and volumes by 1.5% on average. Its competing phases and elements may have used any of our builds. Put on one zero, their energies agreed within 0.13 meV per atom in nine of ten, but about one magnetic run in fifty ended in another state."}, "notes": ["A learned potential took the relaxation's first steps, and DFT finished it. No distortion of lower symmetry was looked for, except any that an order of spins or orbitals brings, so the crystal may be unstable against one.", "The values with spin–orbit coupling rest on a further run, with no atom moved. All the others leave it out.", "The hull is built from a list of measured and predicted phases of these elements, in the same method. Most of those were relaxed by a learned potential and then loosely by DFT, which in a few left the potential's cell as it was.", "In our tests the cohesive energies of 22 transition metals missed by 0.4 eV per atom on average, and a compound carries its elements' errors in proportion.", "The states at the Fermi level are averaged over about 0.1 eV.", "A label such as Mg1 counts that element's sites, in the structure's order.", "The formation energy is relative to hcp Mg and hcp Hf.", "Our list of phases has no other structure of this formula, so none was compared."], "structure": {"cell": {"a": 3.17, "b": 6.341, "c": 8.844}, "sites": [["Mg", "1a", 0, 0, 0], ["Mg", "2h", 0.5, 0.2529, 0.2439], ["Hf", "1a", 0, 0, 0.5007], ["Hf", "1b", 0, 0.5, 0.5058], ["Hf", "1b", 0, 0.5, 0.9873], ["Hf", "2h", 0.5, 0.2582, 0.7443]], "relaxed_in": "r²SCAN", "before_relaxation": {"source": "a calculated one from the Alexandria database", "space_group": "Pmm2", "cell": {"a": 3.178, "b": 6.34, "c": 8.885}, "sites": [["Mg", "1a", 0, 0, 0], ["Mg", "2h", 0.5, 0.2541, 0.2435], ["Hf", "1a", 0, 0, 0.5008], ["Hf", "1b", 0, 0.5, 0.506], ["Hf", "1b", 0, 0.5, 0.9856], ["Hf", "2h", 0.5, 0.2575, 0.7436]]}}, "values": {"formation_energy_eV_per_atom": 0.064, "energy_above_hull_meV_per_atom": 69, "cohesive_energy_eV_per_atom": 4.55, "band_gap_eV": 0.0, "states_at_fermi_level_per_eV_per_atom": 0.65, "unenhanced_sommerfeld_coefficient_mJ_per_K2_per_mol_of_atoms": 1.53, "density_g_per_cm3": 9.02, "volume_Å3_per_atom": 22.22, "magnetic_order": "none", "formation_energy_with_spin_orbit_eV_per_atom": 0.064, "band_gap_with_spin_orbit_eV": 0.0, "states_at_fermi_level_with_spin_orbit_per_eV_per_atom": 0.66, "dimensions_of_bonding": 3, "is_polar": true, "nearest_neighbours_Å": {"Hf–Hf": 3.05, "Mg–Mg": 3.12}, "neighbours": {"Mg1": "6 Mg (4 at 3.12 and 2 at 3.17 Å) and 6 Hf (2 at 3.17 and 4 at 3.21 Å) [cuboctahedron]", "Mg2": "6 Mg at 3.12 to 3.21 Å and 6 Hf (2 at 3.18, 2 at 3.20 and 2 at 3.21 Å) [cuboctahedron]", "Hf1": "8 Hf (4 at 3.14 and 4 at 3.17 Å) and 4 Mg at 3.20 Å [cuboctahedron]", "Hf2": "8 Hf (4 at 3.05 and 4 at 3.17 Å) and 4 Mg at 3.21 Å [cuboctahedron]", "Hf3": "6 Hf (4 at 3.08 and 2 at 3.17 Å) and 6 Mg (2 at 3.17 and 4 at 3.18 Å) [cuboctahedron]", "Hf4": "10 Hf at 3.05 to 3.27 Å and 2 Mg at 3.21 Å [cuboctahedron]"}, "lowest_mixture_of_other_formulas": [{"formula": "MgHf", "space_group": "P4/nmm", "share_of_atoms": 0.75, "formation_energy_eV_per_atom": -0.007, "structure_is_from": "Alexandria"}, {"formula": "Hf", "share_of_atoms": 0.25}], "energy_above_that_mixture_meV_per_atom": 69}, "notes_on_the_results": {"notes": ["No lower state came from starting with parallel or opposed spins. The first, coarse run had moments, which died in the relaxation."]}, "run_times": {"relaxation_and_ground_state": ["The learned potential PET-MAD, first guess at the structure, which DFT may not use (8 atoms): 17 s on 4 vCPUs (AMD EPYC).", "r²SCAN single point, 9 runs (8 atoms): from 11 s (192 k-points, light settings) to 71 s (192 k-points, spin-polarised, light settings) on 4 vCPUs, summing to 5.8 min.", "r²SCAN single point, 4 runs (16 atoms, spin-polarised, light settings): from 16 s (96 k-points) to 32 s (100 k-points) on 16 vCPUs, summing to 84 s.", "r²SCAN relaxation, 2 runs (8 atoms, 216 k-points, spin-polarised, 7 steps): 33 s to 2.1 min each on 16 vCPUs.", "r²SCAN single point with band energies (8 atoms, 264 k-points, bands at 246 k-points): 24 s on 16 vCPUs (Intel Xeon).", "r²SCAN single point with density of states (8 atoms, 162 k-points, 1,296-point k-mesh for the density of states): 14 s on 16 vCPUs (AMD EPYC).", "r²SCAN+SOC single point with density of states (8 atoms, 162 k-points, 1,296-point k-mesh for the density of states): 69 s on 16 vCPUs (Intel Xeon).", "Together these used 2.0 vCPU-hours."]}}